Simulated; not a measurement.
{"series": "W adatoms at an A step (with a square microfacet) of metals' close-packed faces", "what_changes": "the substrate's metal", "about": "These values are gathered from the members' own records, and the series may have further members that aren't given here. A pair of members is compared in the methods that have both. The methods disagree on it if two put it in opposite orders, each by more than any stated margin, and it's otherwise too close to tell if one is within that margin. Signs are counted likewise. A percentage is null where the mean size is within the margin. Agreement between methods doesn't show that they're right.", "quantities": [{"quantity": "barrier for hopping along the step's foot, in eV", "methods_and_checks": ["Plane-wave PAW in the DFT code. Sites and paths were searched on a learned potential that was corrected to each member's first method, and were converged in every semilocal one, while any hybrid's values are single points. The steps lie only four to six rows apart, and wider terraces weren't tried. That, the slab's thinness and its k-mesh can each move a small value by a large part of itself. A barrier for hopping is the highest saddle on the lowest route that was found from the adatom's lowest site to a copy of it, less that site's energy. Against 5 measured barriers along steps, r²SCAN+rVV10's median error is 35% (0.27 eV), and against 10 measured Ehrlich–Schwoebel barriers it is 0.15 eV (120% of their mean size), with 0.68 eV the worst. PBEsol's are 39% and 136%, and RPBE's 30% and 98%. Always guessing the median measured value would err by 18% and 0.05 eV (44%), so both miss our marks. It was noticed afterwards that one measured descent probably counts from a trap at the step's brink. Counted so, r²SCAN+rVV10's median error falls to 0.10 eV (85%), which still misses. Real steps have kinks, at which descent can be easier."], "members": [{"member": "Mg(0001)", "note": "Its own record lists a doubt, and the adatom is only metastable on the surface.", "r²SCAN+rVV10": 0.465, "PBEsol": 0.461, "RPBE": 0.444}, {"member": "Cu(111)", "note": "Its own record lists a doubt, and the adatom is only metastable on the surface.", "r²SCAN+rVV10": 0.38, "PBEsol": 0.445, "RPBE": 0.388}, {"member": "Zn(0001)", "note": "Its own record lists a doubt, and the adatom is only metastable on the surface.", "r²SCAN+rVV10": 1.105, "PBEsol": 1.22, "RPBE": 1.161}, {"member": "Ru(0001)", "note": "Its own record lists a doubt, and the adatom is only metastable on the surface.", "PBEsol": 1.244, "r²SCAN+rVV10": 1.224, "RPBE": 1.13}, {"member": "Rh(111)", "note": "Its own record lists a doubt, and the adatom is only metastable on the surface.", "PBEsol": 0.915, "r²SCAN+rVV10": 0.899, "RPBE": 0.857}, {"member": "Pd(111)", "note": "Its own record lists a doubt, and the adatom is only metastable on the surface.", "PBEsol": 0.984, "r²SCAN+rVV10": 1.008, "RPBE": 0.928}, {"member": "Ag(111)", "note": "Its own record lists a doubt, and the adatom is only metastable on the surface.", "r²SCAN+rVV10": 0.377, "PBEsol": 0.493, "RPBE": 0.377}, {"member": "Re(0001)", "r²SCAN+rVV10": 0.846, "PBEsol": 0.889, "RPBE": 0.841}, {"member": "Os(0001)", "r²SCAN+rVV10": 1.567, "PBEsol": 1.573, "RPBE": 1.465}, {"member": "Ir(111)", "r²SCAN+rVV10": 1.329, "PBEsol": 1.315, "RPBE": 1.251}, {"member": "Pt(111)", "note": "Its own record lists a doubt, and the adatom is only metastable on the surface.", "PBEsol": 1.185, "r²SCAN+rVV10": 1.123, "RPBE": 1.027}], "agreement": {"margin": 0.02, "all methods": {"on_each_member's_sign": {"agree": 11, "disagree": 0}, "on_each_pair's_order": {"agree": 49, "disagree": 2, "too_close_to_tell": 4}}, "PBEsol against r²SCAN+rVV10": {"on_each_member's_sign": {"agree": 11, "disagree": 0}, "on_each_pair's_order": {"agree": 51, "disagree": 1, "too_close_to_tell": 3}, "mean_difference": 0.0365, "mean_absolute_difference_as_percent_of_the_mean_size": 4.7, "mean_absolute_difference_in_changes_between_members_as_percent_of_their_mean_size": 12.2}, "RPBE against r²SCAN+rVV10": {"on_each_member's_sign": {"agree": 11, "disagree": 0}, "on_each_pair's_order": {"agree": 51, "disagree": 1, "too_close_to_tell": 3}, "mean_difference": -0.0413, "mean_absolute_difference_as_percent_of_the_mean_size": 5.6, "mean_absolute_difference_in_changes_between_members_as_percent_of_their_mean_size": 13.3}}}, {"quantity": "adsorption energy at the step's foot, in eV", "methods_and_checks": ["Plane-wave PAW in the DFT code. Sites and paths were searched on a learned potential that was corrected to each member's first method, and were converged in every semilocal one, while any hybrid's values are single points. The steps lie only four to six rows apart, and wider terraces weren't tried. That, the slab's thinness and its k-mesh can each move a small value by a large part of itself. An adsorption energy is from the clean slab and the free atom, and is negative where the atom binds. Against 26 measured adsorption energies of metal atoms, nearly all on metals, r²SCAN+rVV10's median error is 26% (0.53 eV; always guessing the measured median gives 15%), and it binds too strongly in 21. That misses our mark of 10%."], "members": [{"member": "Mg(0001)", "note": "Its own record lists a doubt, and the adatom is only metastable on the surface.", "r²SCAN+rVV10": -3.471, "PBEsol": -3.925, "RPBE": -3.116}, {"member": "Al(111)", "note": "Its own record lists a doubt, and the adatom is only metastable on the surface.", "r²SCAN+rVV10": -5.574, "PBEsol": -6.518, "RPBE": -5.294}, {"member": "Ti(0001)", "note": "Its own record lists a doubt, and the adatom is only metastable on the surface.", "PBEsol": -7.769, "r²SCAN+rVV10": -6.766, "RPBE": -6.392}, {"member": "Cu(111)", "note": "Its own record lists a doubt, and the adatom is only metastable on the surface.", "r²SCAN+rVV10": -4.338, "PBEsol": -5.009, "RPBE": -3.67}, {"member": "Zn(0001)", "note": "Its own record lists a doubt, and the adatom is only metastable on the surface.", "r²SCAN+rVV10": -4.872, "PBEsol": -5.703, "RPBE": -4.597}, {"member": "Zr(0001)", "note": "Its own record lists a doubt, and the adatom is only metastable on the surface.", "PBEsol": -7.781, "r²SCAN+rVV10": -6.764, "RPBE": -6.394}, {"member": "Ru(0001)", "note": "Its own record lists a doubt, and the adatom is only metastable on the surface.", "PBEsol": -8.74, "r²SCAN+rVV10": -7.878, "RPBE": -7.188}, {"member": "Rh(111)", "note": "Its own record lists a doubt, and the adatom is only metastable on the surface.", "PBEsol": -8.717, "r²SCAN+rVV10": -7.85, "RPBE": -7.146}, {"member": "Pd(111)", "note": "Its own record lists a doubt, and the adatom is only metastable on the surface.", "PBEsol": -8.062, "r²SCAN+rVV10": -6.935, "RPBE": -6.417}, {"member": "Ag(111)", "note": "Its own record lists a doubt, and the adatom is only metastable on the surface.", "r²SCAN+rVV10": -3.277, "PBEsol": -3.836, "RPBE": -2.638}, {"member": "Hf(0001)", "note": "Its own record lists a doubt, and the adatom is only metastable on the surface.", "PBEsol": -7.613, "r²SCAN+rVV10": -6.693, "RPBE": -6.238}, {"member": "Re(0001)", "r²SCAN+rVV10": -7.885, "PBEsol": -8.72, "RPBE": -7.255}, {"member": "Os(0001)", "r²SCAN+rVV10": -8.438, "PBEsol": -9.189, "RPBE": -7.675}, {"member": "Ir(111)", "r²SCAN+rVV10": -8.473, "PBEsol": -9.181, "RPBE": -7.657}, {"member": "Pt(111)", "note": "Its own record lists a doubt, and the adatom is only metastable on the surface.", "PBEsol": -8.642, "r²SCAN+rVV10": -7.799, "RPBE": -7.135}, {"member": "Au(111)", "note": "Its own record lists a doubt, and the adatom is only metastable on the surface.", "r²SCAN+rVV10": -4.396, "PBEsol": -5.111, "RPBE": -3.802}], "agreement": {"margin": 0.02, "all methods": {"on_each_member's_sign": {"agree": 16, "disagree": 0}, "on_each_pair's_order": {"agree": 115, "disagree": 0, "too_close_to_tell": 5}}, "PBEsol against r²SCAN+rVV10": {"on_each_member's_sign": {"agree": 16, "disagree": 0}, "on_each_pair's_order": {"agree": 116, "disagree": 0, "too_close_to_tell": 4}, "mean_difference": -0.819, "mean_absolute_difference_as_percent_of_the_mean_size": 12.9, "mean_absolute_difference_in_changes_between_members_as_percent_of_their_mean_size": 9.7}, "RPBE against r²SCAN+rVV10": {"on_each_member's_sign": {"agree": 16, "disagree": 0}, "on_each_pair's_order": {"agree": 116, "disagree": 0, "too_close_to_tell": 4}, "mean_difference": 0.55, "mean_absolute_difference_as_percent_of_the_mean_size": 8.7, "mean_absolute_difference_in_changes_between_members_as_percent_of_their_mean_size": 10.0}}}, {"quantity": "energy at the step's foot, from the terrace, in eV", "methods_and_checks": ["Plane-wave PAW in the DFT code. Sites and paths were searched on a learned potential that was corrected to each member's first method, and were converged in every semilocal one, while any hybrid's values are single points. The steps lie only four to six rows apart, and wider terraces weren't tried. That, the slab's thinness and its k-mesh can each move a small value by a large part of itself. It is negative where the step's foot binds the adatom more strongly than the terrace does. It wasn't checked against measurements."], "members": [{"member": "Al(111)", "note": "Its own record lists a doubt, and the adatom is only metastable on the surface.", "r²SCAN+rVV10": -1.892, "PBEsol": -1.896, "RPBE": -1.699}, {"member": "Cu(111)", "note": "Its own record lists a doubt, and the adatom is only metastable on the surface.", "r²SCAN+rVV10": -1.11, "PBEsol": -1.288, "RPBE": -0.976}, {"member": "Zr(0001)", "note": "Its own record lists a doubt, and the adatom is only metastable on the surface.", "PBEsol": -1.285, "r²SCAN+rVV10": -1.566, "RPBE": -1.381}, {"member": "Ru(0001)", "note": "Its own record lists a doubt, and the adatom is only metastable on the surface."}, {"member": "Rh(111)", "note": "Its own record lists a doubt, and the adatom is only metastable on the surface.", "PBEsol": -1.377, "r²SCAN+rVV10": -1.374, "RPBE": -1.163}, {"member": "Ag(111)", "note": "Its own record lists a doubt, and the adatom is only metastable on the surface.", "r²SCAN+rVV10": -0.9, "PBEsol": -1.054, "RPBE": -0.746}, {"member": "Hf(0001)", "note": "Its own record lists a doubt, and the adatom is only metastable on the surface.", "r²SCAN+rVV10": -1.464, "RPBE": -1.398}, {"member": "Re(0001)"}, {"member": "Os(0001)"}, {"member": "Ir(111)", "r²SCAN+rVV10": -1.712, "PBEsol": -1.692, "RPBE": -1.426}, {"member": "Pt(111)", "note": "Its own record lists a doubt, and the adatom is only metastable on the surface.", "PBEsol": -1.687}, {"member": "Au(111)", "note": "Its own record lists a doubt, and the adatom is only metastable on the surface.", "r²SCAN+rVV10": -1.337, "PBEsol": -1.531, "RPBE": -1.172}]}, {"quantity": "Ehrlich–Schwoebel barrier, by a hop, in eV", "methods_and_checks": ["Plane-wave PAW in the DFT code. Sites and paths were searched on a learned potential that was corrected to each member's first method, and were converged in every semilocal one, while any hybrid's values are single points. The steps lie only four to six rows apart, and wider terraces weren't tried. That, the slab's thinness and its k-mesh can each move a small value by a large part of itself. An Ehrlich–Schwoebel barrier is the descent's saddle less that of the terrace's hop. Against 5 measured barriers along steps, r²SCAN+rVV10's median error is 35% (0.27 eV), and against 10 measured Ehrlich–Schwoebel barriers it is 0.15 eV (120% of their mean size), with 0.68 eV the worst. PBEsol's are 39% and 136%, and RPBE's 30% and 98%. Always guessing the median measured value would err by 18% and 0.05 eV (44%), so both miss our marks. It was noticed afterwards that one measured descent probably counts from a trap at the step's brink. Counted so, r²SCAN+rVV10's median error falls to 0.10 eV (85%), which still misses. Real steps have kinks, at which descent can be easier."], "members": [{"member": "Cu(111)", "note": "Its own record lists a doubt, and the adatom is only metastable on the surface.", "r²SCAN+rVV10": 0.708, "PBEsol": 0.861, "RPBE": 0.613}, {"member": "Ru(0001)", "note": "Its own record lists a doubt, and the adatom is only metastable on the surface."}, {"member": "Rh(111)", "note": "Its own record lists a doubt, and the adatom is only metastable on the surface.", "PBEsol": 1.13, "r²SCAN+rVV10": 1.039, "RPBE": 0.991}, {"member": "Ag(111)", "note": "Its own record lists a doubt, and the adatom is only metastable on the surface.", "r²SCAN+rVV10": 0.493, "PBEsol": 0.606, "RPBE": 0.389}, {"member": "Re(0001)", "r²SCAN+rVV10": 1.074, "PBEsol": 1.052}, {"member": "Os(0001)"}, {"member": "Ir(111)", "r²SCAN+rVV10": 0.356, "PBEsol": 0.425, "RPBE": 0.317}, {"member": "Pt(111)", "note": "Its own record lists a doubt, and the adatom is only metastable on the surface.", "PBEsol": 1.009, "r²SCAN+rVV10": 0.861, "RPBE": 0.957}]}, {"quantity": "Ehrlich–Schwoebel barrier, by exchange, in eV", "methods_and_checks": ["Plane-wave PAW in the DFT code. Sites and paths were searched on a learned potential that was corrected to each member's first method, and were converged in every semilocal one, while any hybrid's values are single points. The steps lie only four to six rows apart, and wider terraces weren't tried. That, the slab's thinness and its k-mesh can each move a small value by a large part of itself. An Ehrlich–Schwoebel barrier is the descent's saddle less that of the terrace's hop. Against 5 measured barriers along steps, r²SCAN+rVV10's median error is 35% (0.27 eV), and against 10 measured Ehrlich–Schwoebel barriers it is 0.15 eV (120% of their mean size), with 0.68 eV the worst. PBEsol's are 39% and 136%, and RPBE's 30% and 98%. Always guessing the median measured value would err by 18% and 0.05 eV (44%), so both miss our marks. It was noticed afterwards that one measured descent probably counts from a trap at the step's brink. Counted so, r²SCAN+rVV10's median error falls to 0.10 eV (85%), which still misses. Real steps have kinks, at which descent can be easier."], "members": [{"member": "Cu(111)", "note": "Its own record lists a doubt, and the adatom is only metastable on the surface.", "r²SCAN+rVV10": -0.012, "PBEsol": -0.113, "RPBE": -0.081}, {"member": "Ru(0001)", "note": "Its own record lists a doubt, and the adatom is only metastable on the surface."}, {"member": "Rh(111)", "note": "Its own record lists a doubt, and the adatom is only metastable on the surface.", "PBEsol": -0.091, "r²SCAN+rVV10": -0.082, "RPBE": -0.098}, {"member": "Ag(111)", "note": "Its own record lists a doubt, and the adatom is only metastable on the surface.", "r²SCAN+rVV10": 0.051, "PBEsol": -0.02, "RPBE": -0.034}, {"member": "Re(0001)", "r²SCAN+rVV10": 0.316, "PBEsol": 0.27}, {"member": "Os(0001)"}, {"member": "Ir(111)", "r²SCAN+rVV10": -0.207, "PBEsol": -0.205, "RPBE": -0.219}, {"member": "Pt(111)", "note": "Its own record lists a doubt, and the adatom is only metastable on the surface.", "PBEsol": -0.375, "r²SCAN+rVV10": -0.344, "RPBE": -0.277}]}]}